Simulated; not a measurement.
{"formula": "Au7Zn2Al", "space_group": "C2/c", "property": "band gap", "method": {"name": "HSE06, without phonons or spin–orbit coupling", "program": "dft", "known_error": "In our tests HSE06 closed several narrow gaps, of up to 0.3 eV, and an optical one of 0.75 eV. A zero can also be false where the real crystal has a lower symmetry."}, "structure": {"cell": {"a": 14.075, "b": 5.613, "c": 9.404, "beta": 116.35}, "sites": [["Au", "4e", 0, 0.1156, 0.25], ["Au", "8f", 0.0927, 0.3127, 0.569], ["Au", "8f", 0.1212, 0.185, 0.0222], ["Au", "8f", 0.1909, 0.4153, 0.3606], ["Zn", "8f", 0.2032, 0.051, 0.8227], ["Al", "4e", 0, 0.597, 0.25]], "relaxed_in": "r²SCAN", "starting_structure": "a calculated one from the Alexandria database"}, "values": {"band_gap_eV": 0.0, "band_gap_with_spin_orbit_eV": null}, "ground_state": {"method": "r²SCAN", "program": "dft", "energy_above_hull_meV_per_atom": 12, "band_gap_eV": 0.0, "band_gap_with_spin_orbit_eV": 0.0, "magnetic_order": "none"}, "notes_on_the_results": {"notes": ["HSE06 with spin–orbit coupling wasn't run, since so plain a metal would have no gap with it either."]}, "run_times": {"this_property": ["HSE06 single point with band energies (20 atoms, 50 k-points, bands at 12 k-points): 2.1 min on 16 vCPUs (Intel Xeon)."]}}